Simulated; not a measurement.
{"title": "Diffusion of Mo through IrO₂, by Ir vacancies", "series": ["Guests in IrO₂, on the Ir site", "Mo in conducting borides, oxides and phosphides, on a metal's site"], "method": "Plane-wave PAW DFT in our DFT code, in a neutral periodic cell of the ideal crystal, of fixed size, at 0 K, with no zero-point energy or spin–orbit coupling. The learned potential PET-MAD-S 1.6 proposed starting structures, and gives none of the values. r²SCAN relaxed them with quicker settings: a 2×2×2 k-mesh, a smearing of 0.2 eV, coarser grids, larger cores for a host's late metals, and plane waves that fade out around 390 eV. r²SCAN's energies are single points at those structures, on a 5×5×5 mesh (interpolated from a coarser one) with that cutoff at 570 eV and a search for lower electronic and magnetic states, and are extrapolated from a smearing of 0.1 eV to none. PBEsol, RPBE and optB86b-vdW gave single points on the coarse mesh, with spin only where r²SCAN has moments and with those structures stretched to each one's own lattice, and take r²SCAN's correction for the mesh. As a second code, VASP repeated r²SCAN's single points on the coarse mesh, at 600 eV and with its own PAW datasets, and takes the same correction. It's left out where its run seems to have lost the guest's moment, or didn't converge. ", "search": "The potential found 22 forms and tried 149 paths between them. r²SCAN then made 17 relaxations, screened the saddles that could matter by single points, and made 9 climbing-image elastic bands, from bent starts. No saddle's vibrations were calculated. The search allows one vacancy, within 5.7 Å of the guest, and at most one host atom on a wrong site, so it leaves out clusters of vacancies. This is diffusion through the perfect lattice, while in a real film grain boundaries are often much faster.", "definitions": "The migration barrier is the highest saddle of the lowest path found on which the guest can travel without end, over the defect's lowest form. The pair has to travel as a whole, so the vacancy must also get round the guest, or leave it and come back. A binding energy is positive where the two attract. The activation energies are the highest saddle over the lone guest on its site, with and without the cost of making the vacancy, and hold at low temperature while few guests are paired. But where a vacancy costs less than the binding energy, most guests on these sites are paired in equilibrium, so the one with equilibrium vacancies counts from the pair, and equals the migration barrier. Clusters aren't allowed for. A guest that prefers another sort of site has to pay that difference too. A removed host atom goes to a reservoir at either of two limits. Each is where the host meets that pure element (face-centred cubic Ir; O₂ gas) or, if that comes first, where the other element's vacancies cost nothing. Each method has its own limits, which are named as in r²SCAN. These are outer bounds, which ignore antisites, the host's other compounds and any that the guest would form. A relaxation volume is by how much the defect would swell the crystal at a fixed shape (which the bulk modulus also assumes), and directions are on the conventional cell's three axes.", "known_errors": "Against measurements, the main method's activation energies with equilibrium vacancies, taken at a pure element's chemical potential or midway between the two and not at these records' narrower limits, were 51% off on average (2.25 eV, and at worst 101% too high, for Mo in MoSi₂) for 10 cases in TiC, ZrC, NbC, NiAl, MoSi₂, TiSi₂, CoSi₂ and TiN, and 9 were too high. That misses our mark for the values. The other functionals erred alike. The cell's size and the search's limits explain a part. The rest, which wasn't tested, is probably that real samples are off stoichiometry, and diffuse by clusters of defects or along boundaries. So diffusion in a real film may be many decades faster. The barrier wasn't checked apart from the other terms. In tests, a final mesh 1.6 times as dense moved 9 barriers by 0.01 eV on average (0.4% of their size, and 0.03 eV at most), and 21 vacancies' formation energies by 0.03 eV on average (1.4% of their size, and 0.13 eV at most). Cells of twice the size moved 14 barriers by 0.09 eV on average (3.0% of their size, and 0.39 eV at most), and 12 vacancies' formation energies by 0.07 eV on average (2.3% of their size, and 0.29 eV at most). VASP in our DFT code's place moved 7 barriers by 0.01 eV on average (0.3% of their size, and 0.02 eV at most), and 4 vacancies' formation energies by 0.01 eV on average (0.3% of their size, and 0.02 eV at most). The search can miss a lower path or form. Of 53 routes that a test searched again, twice as hard and with other potentials, 4 ended with a saddle or a resting form over 0.1 eV lower, and 2 with one that much higher, by up to 23% of the barrier. Binding energies are less sure in proportion. The denser mesh moved 7 of them by 0.03 eV on average (9% of their size, and 0.06 eV at most), and the larger cells moved 10 by 0.04 eV (10%, and 0.14 eV at most).", "doubts": ["Some of these results are doubtful; see the notes after them."], "host": {"name": "IrO₂", "structure": "rutile", "space_group": "P4_2/mnm (136)", "r²SCAN lattice constants, Å": [4.488, 4.488, 3.161], "r²SCAN bulk modulus, GPa": 305, "supercell": "144 sites, at least 12.69 Å from their images", "formation energy, eV per atom": {"r²SCAN": -0.95, "PBEsol": -0.88, "RPBE": -0.61, "optB86b-vdW": -0.95, "r²SCAN in VASP": -0.96}, "r²SCAN mean Bader charges, e": {"Ir": 1.86, "O": -0.93}, "r²SCAN chemical potentials, in eV from the pure elements'": {"Ir-rich": {"Ir": 0.0, "O": -1.43}, "O-rich": {"Ir": -2.86, "O": 0.0}}}, "values": {"migration barrier, eV": {"r²SCAN": 5.63, "PBEsol": 5.4, "RPBE": 4.83, "optB86b-vdW": 5.23, "r²SCAN in VASP": 5.77}, "vacancy's formation energy, eV": {"against pure Ir": {"r²SCAN": 3.88, "PBEsol": 2.99, "RPBE": 2.2, "optB86b-vdW": 3.08, "r²SCAN in VASP": 3.89}, "Ir-rich": {"r²SCAN": 3.88, "PBEsol": 2.99, "RPBE": 2.2, "optB86b-vdW": 3.08, "r²SCAN in VASP": 3.89}, "O-rich": {"r²SCAN": 1.02, "PBEsol": 0.34, "RPBE": 0.38, "optB86b-vdW": 0.24, "r²SCAN in VASP": 1.01}}, "activation energy with equilibrium vacancies, eV": {"Ir-rich": {"r²SCAN": 7.93, "PBEsol": 6.79, "RPBE": 5.5, "optB86b-vdW": 6.76}, "O-rich": {"r²SCAN": 5.63, "PBEsol": 5.4, "RPBE": 4.83, "optB86b-vdW": 5.23}}, "binding energy of the lowest pair, eV": {"r²SCAN": 1.58, "PBEsol": 1.6, "RPBE": 1.53, "optB86b-vdW": 1.55}, "activation energy at a fixed concentration of vacancies, eV": {"r²SCAN": 4.05, "PBEsol": 3.8, "RPBE": 3.3, "optB86b-vdW": 3.68}, "r²SCAN binding energy of a pair 5.49 Å apart, partly with the quicker settings, eV": -0.01, "the path's highest hop that moves the guest": {"in which": "the guest moves 2.23 Å", "its top over the lowest pair, eV": {"r²SCAN": 4.97, "PBEsol": 4.86, "RPBE": 4.43, "optB86b-vdW": 4.77, "r²SCAN in VASP": 4.98}}, "directions": "That barrier is for travel in all three dimensions.", "agreement": "r²SCAN, PBEsol, RPBE and optB86b-vdW put the migration barrier from 4.83 to 5.63 eV, a spread of 14% of r²SCAN's value."}, "rates": {"about": "Each is log₁₀ of a rate in s⁻¹, as ν exp(−E/kT) with that functional's energy. ν is 4.9 THz, the frequency in a sine-shaped well of the limiting hop's r²SCAN height, length and mass. That leaves out the entropy and the number of equivalent hops, which can add two or more decades, and an error of 0.1 eV is 0.75 decades at 400 °C.", "one pair's passages over the highest saddle": {"100 °C": {"r²SCAN": -63.4, "PBEsol": -60.3, "RPBE": -52.6, "optB86b-vdW": -57.9}, "400 °C": {"r²SCAN": -29.5, "PBEsol": -27.8, "RPBE": -23.5, "optB86b-vdW": -26.5}, "800 °C": {"r²SCAN": -13.8, "PBEsol": -12.7, "RPBE": -10.0, "optB86b-vdW": -11.9}}}, "the lowest form, in r²SCAN": {"form": "The guest is on a site of Ir, 0.18 Å from its centre. Empty site: Ir (3.0 Å from the guest).", "guest's nearest atoms' distances, Å": {"O": [1.77, 1.77, 1.97, 1.97, 2.08, 2.08]}, "guest's Bader charge, e": 2.72, "guest's Bader volume, Å³": 9.0, "guest's moment, μB": 0.0, "relaxation volume, Å³": -0.6, "atoms around the guest (x y z from it, Å)": "O -0.93 0.93 1.18; O 0.93 -0.93 1.18; O -1.39 -1.39 -0.17; O 1.39 1.39 -0.17; O -0.85 0.85 -1.70; O 0.85 -0.85 -1.70; Ir 0.00 0.00 -3.31; O -1.42 3.15 -0.19; O -3.15 1.42 -0.19; O 1.43 -3.15 -0.19; O 3.15 -1.43 -0.19"}, "the highest saddle, in r²SCAN": {"on a hop in which": "an atom of Ir moves 2.45 Å", "that atom's nearest atoms' distances, Å": {"O": [1.79, 1.9, 1.95]}, "guest's nearest atoms' distances, Å": {"O": [1.77, 1.78, 1.98, 1.98, 1.98, 2.03]}, "guest's Bader charge, e": 2.71, "guest's Bader volume, Å³": 8.9, "guest's moment, μB": 0.01, "relaxation volume, Å³": 5.2, "atoms around the guest (x y z from it, Å)": "O -1.05 0.77 1.19; O 0.89 -0.87 1.28; O 1.30 1.49 0.00; O 0.83 -0.79 -1.61; O -1.43 -1.37 -0.03; O -0.91 0.92 -1.57; Ir -0.06 0.09 -3.18; O 1.39 -3.07 -0.02; O 3.10 -1.34 -0.02; Ir 2.22 -2.18 1.56; Ir -1.53 1.94 2.46"}, "path": {"about": "Energies here are r²SCAN's with the quicker settings, over form A, which is the lowest with the final ones. These hops can be repeated without end, and each round advances the guest by 2.24 Å along [1 0 0] on average.", "forms": {"A": {"energy, eV": 0.0, "form": "The guest is on a site of Ir, 0.18 Å from its centre. Empty site: Ir (3.0 Å from the guest)."}, "B": {"energy, eV": 2.84, "form": "The guest is on a site of Ir, 0.05 Å from its centre. Empty or shared sites: Ir (3.1 Å from the guest), Ir (3.5 Å from the guest). An atom of Ir (3.3 Å from the guest) lies off the sites, 1.92 Å from an atom of O."}, "C": {"energy, eV": 1.07, "form": "The guest is on a site of Ir, 0.17 Å from its centre. Empty site: Ir (3.4 Å from the guest)."}, "D": {"energy, eV": 2.15, "form": "The guest lies off the sites, 1.34 Å from the nearest. Empty sites: Ir (1.3 Å from the guest), Ir (2.3 Å from the guest)."}, "E": {"energy, eV": 1.04, "form": "The guest is on a site of Ir, 0.12 Å from its centre. Empty site: Ir (3.4 Å from the guest)."}, "F": {"energy, eV": 4.86, "form": "The guest is on a site of Ir, 0.17 Å from its centre. Empty or shared sites: Ir (3.0 Å from the guest), Ir (3.4 Å from the guest). An atom of Ir (3.4 Å from the guest) lies off the sites, 1.8 Å from an atom of O."}}, "hops": [{"from": "A", "to": "B", "in which": "an atom of Ir moves 2.45 Å", "top, eV": 5.63}, {"from": "B", "to": "C", "in which": "an atom of Ir moves 1.3 Å", "top, eV": 3.8}, {"from": "C", "to": "D", "in which": "the guest moves 1.18 Å", "top, eV": 2.54}, {"from": "D", "to": "E", "in which": "the guest moves 2.23 Å", "top, eV": 4.98}, {"from": "E", "to": "F", "in which": "an atom of Ir moves 1.84 Å", "top, eV": 5.35}, {"from": "F", "to": "A", "in which": "an atom of Ir moves 2.47 Å", "top, eV": 5.53}]}, "notes_on_the_results": {"doubts": ["The search stopped with hops still untried that might give a lower path."]}, "run_times": ["r²SCAN relaxation of the perfect supercell, in our DFT code (144 atoms): 59 s on 16 vCPUs (AMD EPYC).", "r²SCAN single points at the full cutoff, on the fine mesh with a search for lower electronic states, and on the coarse mesh, in our DFT code, 9 runs (143 to 144 atoms): 539 to 8,829 s each on 32 vCPUs (AMD EPYC, AMD EPYC 9755).", "single points in PBEsol, RPBE, optB86b-vdW, in our DFT code, 4 runs (143 to 144 atoms): 159 to 14,446 s each on 8 vCPUs (AMD EPYC).", "relaxations of a reference crystal or molecule in each functional, in our DFT code, 8 runs (1 to 6 atoms): 8 to 46 s each on 8 vCPUs (AMD EPYC, Intel Xeon).", "a search for forms and paths with the learned potential PET-MAD-S 1.6, which only proposes structures (143 atoms): 4,345 s on 8 vCPUs (AMD EPYC).", "a stretch of the search for the lowest path, which is many r²SCAN relaxations and elastic bands, in our DFT code, 8 runs (143 atoms): 141 to 6,988 s each on 16 vCPUs (AMD EPYC, Intel Xeon).", "single points in HSE06, in our DFT code (143 atoms): 751 s on one H100.", "a search for single sites' forms with the learned potential PET-MAD-S 1.6, which only proposes structures, 2 runs (143 to 144 atoms): 184 to 1,328 s each on 4 vCPUs (AMD EPYC).", "r²SCAN relaxations of one site, in our DFT code, 2 runs (143 to 144 atoms): 71 to 366 s each on 8 vCPUs (AMD EPYC)."]}